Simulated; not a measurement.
{"subject": "Diffusion of one Ta adatom on monolayer MoTe₂", "series": ["Adatoms on monolayer MoTe₂, in which the adatom changes", "Ta adatoms on free-standing monolayers, in which the monolayer changes"], "substrate": "The cell has Mo₁₆Te₃₂ and one adatom, in 14.16 × 14.16 Å at 60°, and is 19.1 Å high. The sheet is free-standing, with no atom held, and its unstrained r²SCAN+rVV10 lattice constant is 3.540 Å. The clean slab was relaxed in each semilocal method, also from one random shake, which found nothing lower by over 0.02 eV.", "method": {"r²SCAN+rVV10": "Plane-wave PAW in the DFT code, with a cutoff of 450 eV (the middle of a smooth one), 2 × 2 k-points centred on Γ, Gaussian smearing of 0.01 eV extrapolated to zero, and a dipole correction. Spin is collinear, with a free moment. Each site and saddle is converged to 0.03 eV/Å on DFT's own forces, and each saddle's DFT curvature along its path is negative or nearly zero, unless a doubt says otherwise. Forces had an SCF tolerance of 1e-6 eV an atom, which is looser than the default. Each energy had the default, and the program's search for lower electronic states.", "rev-vdW-DF2": "Converged in the same way at its own lattice constant (-0.0%), with a cutoff of 420 eV. Its points began at r²SCAN+rVV10's, and it had no search of its own for other sites or paths.", "PBEsol": "Converged in the same way at its own lattice constant (-1.4%), with a cutoff of 420 eV. Its points began at r²SCAN+rVV10's, and it had no search of its own for other sites or paths.", "HSE06+D3(BJ)": "Single points on r²SCAN+rVV10's structures, at 420 eV, with the search for lower electronic states. D3 has its published weights, under which its coefficients can jump along a path, so the barriers are HSE06's without it. Only each route's highest saddle was repeated.", "search": "The learned potential PET-MAD-S v1.6.0 and then PET-OMAD-S v1.0.0, corrected to this case's 23 r²SCAN+rVV10 points, proposed the structures. From 8 unlike places it found 2 sites and traced 2 paths between sites. Exchange with the surface's atoms isn't covered. Every energy here is DFT's, but which sites a saddle joins, and the stability of each point in other directions, rest on that corrected potential.", "left_out": "The energies have no zero-point or thermal part, and no spin–orbit coupling. The cell is neutral, and the surface has no defects but those named."}, "known_errors": ["Against 87 measured barriers on flat faces, mostly of metals, r²SCAN+rVV10's median error is 26% (0.08 eV), more often too high than too low, which misses our mark of 20%. Between cases that share an adatom or a substrate and differ by over 0.1 eV, it has the right order in 169 of 186 pairs, with a mean error of 47% of the mean difference. The measurements have errors too, and those of different laboratories sometimes differ severalfold. Only 9 of them aren't on metals (Ge(001), Si(001), TiO2(110), graphene), and there the median error is 31% (0.09 eV), or 26% in PBEsol.", "Against 26 measured adsorption energies of metal atoms, nearly all on metals, r²SCAN+rVV10's median error is 26% (0.53 eV; always guessing the measured median gives 15%), and it binds too strongly in 21. That misses our mark of 10%.", "A harder search from other starts, begun on another potential, was made for 10 random cases of this sort. It changed 1 of 8 barriers by over 0.03 eV (+0.03 eV), and 1 more had a value in only one of the searches. Rearranged structures are only met by chance, and it met one over 0.1 eV below the usual search's lowest in none of those cases. In one its lowest site was 0.4 eV (15%) higher.", "In 5 random cases on sheets, a wider cell changed barriers by a mean of 0.01 eV (2% of their mean size) and at most 0.02 eV, and adsorption energies by a mean of 0.03 eV (1% of their mean size) and at most 0.08 eV. In 1 case the larger cell gave no barrier."], "meanings": "An adsorption energy is from the clean slab and the free atom, and is negative where the atom binds. A barrier for hopping is the highest saddle on the lowest route that was found from the adatom's lowest site to a copy of it, less that site's energy. A structure counts as rearranged, and not as a site, if an atom of the slab has left its place, or if the adatom lies over 2 Å below where it would touch the slab from above (by covalent radii).", "doubts": ["Some of these results are doubtful; see the notes after them."], "energies_eV": {"barrier for hopping, in the easiest direction": {"r²SCAN+rVV10": 0.649, "HSE06": 0.655}, "adsorption energy": {"r²SCAN+rVV10": -2.439, "HSE06+D3(BJ)": -2.532}, "adsorption energy in the rearranged structure": {"r²SCAN+rVV10": -5.506}}, "agreement_between_methods": ["The barrier for hopping spans 0.062 eV among these 4 methods, or 10% of their mean size.", "The adsorption energy spans 0.533 eV among these 4 methods, or 21% of their mean size.", "They agree on the sign of each energy that more than one of them gives."], "routes_in_r²SCAN+rVV10": {"barrier for hopping, in the easiest direction": "Routes of this height span the whole plane. On the corrected potential one of them has 2 moves, of 2.0 and 2.0 Å, and advances by (-1.8, -3.1) Å."}, "sites_and_saddles_in_r²SCAN+rVV10": {"lowest site": {"place": "the site above Mo", "nearest_neighbours_A": "3 Te at 2.68, 1 Mo at 3.32", "height_over_the_clean_slab's_outermost_atom_A": 1.62, "most_displaced_atom_of_the_slab": "Te, by 0.15 Å", "adatom's_Bader_charge_e": 0.6, "adatom's_Hirshfeld_moment_muB": 2.85, "cell's_moment_muB": 5.0, "highest_filled_and_lowest_empty_level_at_the_sampled_k_points_from_the_vacuum_eV": {"r²SCAN+rVV10": [-4.37, -3.72], "HSE06+D3(BJ)": [-4.32, -3.44]}, "atoms_around_the_adatom_A": "Ta 0.00 0.00 0.00; Te 0.00 -2.18 -1.56; Te 1.89 1.09 -1.56; Te -1.89 1.09 -1.56; Mo 0.00 0.00 -3.32; Te 3.56 -2.06 -1.60; Te -3.56 -2.06 -1.60; Te 0.00 4.12 -1.60"}, "saddle of the hop": {"energy_over_the_lowest_site_eV": 0.649, "place": "0.8 Å from a hexagon's centre", "nearest_neighbours_A": "2 Te at 2.67", "height_over_the_clean_slab's_outermost_atom_A": 1.85, "most_displaced_atom_of_the_slab": "Te, by 0.12 Å", "adatom's_Bader_charge_e": 0.53, "adatom's_Hirshfeld_moment_muB": 3.3, "cell's_moment_muB": 5.0, "highest_filled_and_lowest_empty_level_at_the_sampled_k_points_from_the_vacuum_eV": {"r²SCAN+rVV10": [-4.19, -3.77], "HSE06+D3(BJ)": [-4.27, -3.6]}, "adatom's_rough_share_of_the_motion_along_the_path": 0.91, "atoms_around_the_adatom_A": "Ta 0.00 0.00 0.00; Te -0.76 1.72 -1.90; Te 1.11 -1.53 -1.89; Te -2.41 -1.40 -1.78; Te 2.84 1.63 -1.79; Mo 1.10 0.63 -3.64"}, "other site 1": {"energy_over_the_lowest_site_eV": 0.594, "place": "0.2 Å from a hexagon's centre", "nearest_neighbours_A": "1 Te at 2.75, 2 Te at 2.87", "height_over_the_clean_slab's_outermost_atom_A": 1.97, "most_displaced_atom_of_the_slab": "Te, by 0.07 Å", "adatom's_Bader_charge_e": 0.5, "adatom's_Hirshfeld_moment_muB": 3.35, "cell's_moment_muB": 5.0, "highest_filled_and_lowest_empty_level_at_the_sampled_k_points_from_the_vacuum_eV": {"r²SCAN+rVV10": [-3.95, -3.66]}, "atoms_around_the_adatom_A": "Ta 0.00 0.00 0.00; Te 1.59 -0.92 -2.04; Te -1.93 -0.93 -1.91; Te -0.16 2.14 -1.91; Mo 1.61 1.16 -3.77; Mo -0.20 -1.98 -3.77"}, "rearranged structure": {"energy_over_the_lowest_site_eV": -3.066, "nearest_neighbours_A": "1 Te at 2.61, 3 Mo at 2.68, 1 Te at 2.89", "height_over_the_clean_slab's_outermost_atom_A": -0.54, "most_displaced_atom_of_the_slab": "Te, by 2.07 Å, with its neighbours 1 Ta at 2.61 Å", "adatom's_Bader_charge_e": 1.13, "adatom's_Hirshfeld_moment_muB": -0.01, "cell's_moment_muB": 0.5, "atoms_around_the_adatom_A": "Ta 0.00 0.00 0.00; Te 0.00 -0.01 2.61; Mo 2.00 -1.15 -1.37; Mo -2.00 -1.15 -1.37; Mo 0.00 2.31 -1.37; Te 0.00 0.00 -2.89; Te 1.76 -3.01 0.55; Te -1.76 -3.01 0.55; Te 3.49 -0.01 0.54; Te -3.49 -0.01 0.54; Te 1.73 3.04 0.55; Te -1.73 3.04 0.55; Mo 0.00 -3.97 -1.29; Mo 3.44 1.99 -1.29; Mo -3.45 1.99 -1.29"}}, "clean_surface": {"band_edges_on_a_Γ_centred_3x3_mesh_from_the_vacuum_eV": {"r²SCAN+rVV10": [-5.07, -3.9], "HSE06+D3(BJ)": [-5.21, -3.7]}, "the_same_at_the_k_points_of_the_adatom's_runs,_which_can_miss_the_edges": {"r²SCAN+rVV10": [-5.17, -3.78], "HSE06+D3(BJ)": [-5.31, -3.57]}}, "free_atom": {"moment_muB": {"r²SCAN+rVV10": 3.0, "rev-vdW-DF2": 3.0, "PBEsol": 3.0, "HSE06+D3(BJ)": 3.0}}, "notes_on_the_results": {"doubts": ["The search met a structure in which the atom has gone beneath the surface, or displaced or reacted with its atoms, and which is 3.07 eV lower in r²SCAN+rVV10. So any barriers are those of a metastable adatom, and the barrier to that structure, which wasn't calculated, may be lower.", "In r²SCAN+rVV10 a path between sites that is lower than the hop leads down into a rearranged structure, on the corrected potential. It wasn't counted as a hop, so the atom may well sink or react before it hops, and no rates are given.", "For the lowest site and saddle of the hop, the program warned in r²SCAN+rVV10 of reoriented spins.", "In r²SCAN+rVV10 the rearranged structure has partly filled or nearly touching levels, so the energy and moment there may depend on the cell and the k-mesh, and no polaron was sought.", "For the lowest site, the program warned in HSE06+D3(BJ) that it couldn't confirm the electronic state as the lowest."]}, "run_times": ["r²SCAN+rVV10 scan of a sheet's lattice constant in the DFT code (3 atoms): 17 s on 8 vCPUs (AMD EPYC).", "r²SCAN+rVV10 relaxation of a clean slab (48 atoms): 219 s on 16 vCPUs (AMD EPYC).", "search for sites and paths on the learned potential PET-MAD-S v1.6.0 (49 atoms): 120 s on 8 vCPUs (AMD EPYC).", "r²SCAN+rVV10 single points that steer the search in the DFT code, 3 runs (49 atoms): 181 to 330 s each on 16 vCPUs (AMD EPYC 9755, Intel Xeon).", "search for sites and paths on the learned potential PET-OMAD-S v1.0.0, corrected to the DFT points so far, 3 runs (49 atoms): 85 to 269 s each on 8 vCPUs (AMD EPYC).", "r²SCAN+rVV10 points that settle a minimum, and its search for lower states, in the DFT code, 3 runs (49 atoms): 440 to 1,782 s each on 16 vCPUs (AMD EPYC, Intel Xeon).", "r²SCAN+rVV10 points that settle a saddle, and its search for lower states, in the DFT code (49 atoms): 664 s on 16 vCPUs (AMD EPYC).", "r²SCAN+rVV10 single point of a clean slab, with the search for lower states, in the DFT code (48 atoms): 441 s on 16 vCPUs (Intel Xeon).", "r²SCAN+rVV10 states of a free atom in the DFT code (1 atoms): 49 s on 8 vCPUs (AMD EPYC).", "r²SCAN+rVV10 single point of a clean slab, for its band edges, in the DFT code (48 atoms): 10 s on 32 vCPUs (Intel Xeon).", "r²SCAN+rVV10 single points for the adatom's vibrations in the DFT code, 2 runs (49 atoms): 481 to 490 s each on 16 vCPUs (AMD EPYC 9755).", "rev-vdW-DF2 scan of a sheet's lattice constant in the DFT code (3 atoms): 22 s on 8 vCPUs (AMD EPYC).", "rev-vdW-DF2 relaxation of a clean slab, 2 runs (48 atoms): 20 to 241 s each on 16 vCPUs (Intel Xeon 6975P-C, Intel Xeon Platinum 8488C).", "rev-vdW-DF2 single point of a clean slab, with the search for lower states, in the DFT code (48 atoms): 79 s on 16 vCPUs (AMD EPYC).", "rev-vdW-DF2 states of a free atom in the DFT code (1 atoms): 31 s on 8 vCPUs (AMD EPYC).", "rev-vdW-DF2 points that settle a minimum, and its search for lower states, in the DFT code (49 atoms): 266 s on 16 vCPUs (Intel Xeon).", "rev-vdW-DF2 points that settle a saddle, and its search for lower states, in the DFT code (49 atoms): 316 s on 16 vCPUs (Intel Xeon).", "PBEsol scan of a sheet's lattice constant in the DFT code (3 atoms): 17 s on 8 vCPUs (AMD EPYC).", "PBEsol relaxation of a clean slab, 2 runs (48 atoms): 15 to 191 s each on 16 vCPUs (AMD EPYC, Intel Xeon).", "PBEsol single point of a clean slab, with the search for lower states, in the DFT code (48 atoms): 82 s on 16 vCPUs (Intel Xeon).", "PBEsol states of a free atom in the DFT code (1 atoms): 16 s on 8 vCPUs (AMD EPYC).", "PBEsol points that settle a minimum, and its search for lower states, in the DFT code (49 atoms): 229 s on 16 vCPUs (Intel Xeon).", "PBEsol points that settle a saddle, and its search for lower states, in the DFT code (49 atoms): 289 s on 16 vCPUs (Intel Xeon).", "HSE06+D3(BJ) single point of a clean slab, with the search for lower states, in the DFT code (48 atoms): 46 s on one H100.", "HSE06+D3(BJ) states of a free atom in the DFT code (1 atoms): 51 s on 8 vCPUs (AMD EPYC).", "HSE06+D3(BJ) single point of a clean slab, for its band edges, in the DFT code (48 atoms): 9 s on one H100.", "HSE06+D3(BJ) single points, with the search for lower states, in the DFT code (49 atoms): 7,560 s on 32 vCPUs (AMD EPYC 9755)."]}